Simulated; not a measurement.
{"formula": "Hf2ZrPt4Sb4", "space_group": "I-42m", "property": "point defect", "of": {"defect": "As on Sb's site", "site": ["Sb", "4e", 0, 0, 0.2662]}, "method": {"name": "r²SCAN supercell at one k-point, searched from several starting structures in PBEsol, corrected for its size, and set against HSE06's band edges", "program": "VASP 6.6.1, with our DFT code for the band edges and the permittivity, and pydefect 0.10.1 for the correction"}, "notes": ["An electron that might trap itself beside it wasn't sought. Only the nearest neighbours are listed, so longer bonds may be left out.", "The remaining notes are on the crystal's structure and ground state.", "The gap in r²SCAN is typically 20 to 30% too narrow, by our tests.", "With spin–orbit coupling a gap in r²SCAN is usually too narrow, so it needn't be nearer the real one than the gap without."], "structure": {"cell": {"a": 6.371, "c": 12.482}, "sites": [["Hf", "4d", 0, 0.5, 0.25], ["Zr", "2a", 0, 0, 0], ["Pt", "8i", 0.2358, 0.2358, 0.1321], ["Sb", "4c", 0, 0.5, 0], ["Sb", "4e", 0, 0, 0.2662]], "relaxed_in": "r²SCAN", "starting_structure": "a calculated one from the Open Quantum Materials Database"}, "values": {"host_band_gap_eV": 1.47, "stable_charges": [0], "transition_levels": [], "formation_energy_with_fermi_level_at_valence_band_top_eV": {"0": 0.59}, "formation_energy_with_fermi_level_in_mid_gap_eV": 0.59, "growth_for_these_energies": {"favours_the_defect": "most", "chemical_potentials_from_elements_at_0_K_eV": {"As": -0.59, "Sb": -0.34}, "in_equilibrium_with": ["solid Hf₃Pt₄Sb₄ from OQMD", "solid Zr₃Pt₄Sb₄ from OQMD", "solid ZrAs from the Materials Project", "solid HfPt₃ from the Materials Project", "solid PtSb₂ from the Materials Project"]}}, "ground_state": {"method": "r²SCAN", "program": "our DFT code", "energy_above_hull_meV_per_atom": 0, "magnetic_order": "none"}, "notes_on_the_results": {"notes": ["Charges from +2 to −2 were calculated, in a supercell of 55 atoms whose images lie 11.8 Å apart. There, at one mean-value k-point, away from Γ, VASP relaxed 16 defect structures with PBEsol, and then, with r²SCAN, the best at each charge that the defect held. A relaxation stops, often at its first step in the second functional, once it is predicted to gain under 4 meV more in the first or 8 meV in the second, and that gain is counted. One that runs out of steps may have up to 50 meV left. The size correction (after Kumagai and Oba) uses a static permittivity of 17.8 to 18.4 by axis. Of two sites it is on the one that is lowest at a charge of 0, by 0.07 eV in PBEsol. Its other charges were started only there, and on another site its levels may differ.", "Aligned by the mean electrostatic potential, HSE06's valence-band top lies 0.17 eV below r²SCAN's, and its conduction-band bottom 0.03 eV above r²SCAN's, whose gap is 1.27 eV with the supercell's settings. These values leave out spin–orbit coupling, which narrows the ground state's gap by 0.15 eV. Unless it is said below, a deep level stays put while those edges move, so its depth changes by that edge's shift.", "The defect is neutral at every Fermi level, with no level in the gap.", "At a charge of 0, it has 4 Pt at 2.62 to 2.67 Å and 4 Hf at 3.16 Å, where Sb had 4 Pt at 2.70 Å and 4 Hf at 3.19 Å."], "on_the_method": {"known_error": "This sort of defect wasn't checked systematically, but donors' levels deeper than 0.1 eV were 0.4 eV from measured ones on average, and anion vacancies' 0.6 eV; formation energies were 0.5 eV off for Schottky and Frenkel pairs, nearly all in halides, and a like calculation of neutral oxygen vacancies was 0.8 eV off."}}, "run_times": {"this_property": ["Our DFT code, r²SCAN single point (11 atoms, 36 k-points): 18 s on 4 vCPUs (Intel Xeon).", "Our DFT code, HSE06 single point with band energies (11 atoms, 75 k-points, bands at 5 k-points): 4.5 min on 16 vCPUs (Intel Xeon).", "Our DFT code, r²SCAN single point with band energies (11 atoms, 75 k-points, bands at 4 k-points): 11 s on 4 vCPUs (Intel Xeon).", "Our DFT code, r²SCAN DFPT Γ-point phonons, permittivity and Born charges with their ground state (11 atoms, 75 k-points, further k-points of its own for the field's response): 86 s on 16 vCPUs (AMD EPYC).", "pydefect, finite-size charge corrections, 13 runs: 1 to 2 s each on 4 vCPUs (AMD EPYC), summing to 23 s.", "Its runs, timed or not, include those on the perfect crystal, and any on an element, but not those behind its hull of competing phases."]}}